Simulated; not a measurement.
{"material": "KNbO₃/Sr₀.₅Pb₀.₅TiO₃ on PrScO₃(001)", "family": "junctions of perovskite oxides", "design": {"substrate": "PrScO3", "face": "001", "first": "KNbO3", "second": "Sr0.5Pb0.5TiO3"}, "junction": "KNbO₃/Sr₀.₅Pb₀.₅TiO₃ on PrScO₃(001)", "structure": "perovskite", "substrate": "PrScO₃", "face": "(001)", "method": {"program": "dft", "version": "0.2.0 for most permittivities and relaxations of superlattices", "settings": "PAW at 520 eV. Each layer is relaxed in r²SCAN as a strained bulk crystal. Its band edges are those of a dielectric-dependent hybrid, which is PBE0 with its share of exact exchange set once to the inverse of the layer's electronic permittivity in r²SCAN. r²SCAN adds the shifts from a finer k-mesh and from spin–orbit coupling. The potentials at the atoms of an r²SCAN superlattice line up the two layers, whose middles are held while the interfaces relax, and the barriers are the mean of its two interfaces'."}, "check_against_measurements": {"summary": "The barrier for holes was compared with five measured junctions (Schafranek et al., 2011; Treske et al., 2015; Baniecki et al., 2017; Kim et al., 2019; Hoffmann et al., 2026), which are too few for a verdict. Two of the five are photoemission values that their authors think 0.3 and 0.4 eV too small, and two more junctions were left out since laboratories disagree. Its mean error was 0.58 eV in a value, more than the measured values' mean size of 0.34 eV, and 0.43 eV in a change between two junctions, which beats predicting no change (0.73 eV) only through one of the five. Two barriers calculated as 1.1 eV were measured as 0.16 and 0.30 eV, and one calculated as −0.54 eV as 0.15 eV. HSE06, which hadn't been chosen beforehand, did better on the same five, with 0.37 eV in a value and 0.16 eV in a change. The barrier for electrons did worse than predicting no change, with a mean error of 1.2 eV on six junctions, whose values were derived from valence offsets and gaps, or from tunnelling fits that their authors call underestimates (Kim et al., 2017 and 2019; Cho et al., 2021). Alloys and the gaps are unchecked.", "properties": {"barrier for holes": {"bar": "missed, with too few cases, an error in a change of 0.43 eV, against a bar of 0.35 and 0.73 for predicting no change, and an error in a value of 0.58 eV, against a bar of 0.17", "least_change_taken_as_resolved": "0.75 eV"}}, "failed": {"barrier for electrons": "an error in a change of 0.83 eV, against a bar of 0.13 and 0.27 for predicting no change"}}, "warnings": "An alloy is one small ordered cell, the interfaces are undoped, and the atoms don't vibrate. Whether a layer could be grown, or would relax its strain, separate or take another structure, is untested. Each bulk layer keeps a centre of inversion, so a ferroelectric is calculated unpolarised. The superlattice's free planes can polarise. In five junctions with a titanate, barring their moves in the plane changed the r²SCAN line-up by up to 0.05 eV. Relaxed in the DFT code's r²SCAN, eleven alloys' lattice constants lay from 0.1% below to 0.8% above the interpolated ones, so an alloy's strains can be out by that much. Two B cations in equal amounts are in rock-salt order, whose gap may be far from a random alloy's. The layers share an AO plane at one interface and a BO₂ plane at the other, and the barriers are the mean of the two. Those planes leave no charge even where the cations' valences differ, so any electron gas is left out.", "definitions": "The barrier for electrons is the second layer's conduction edge less the first's, and that for holes is the first's valence edge less the second's. Of the four methods, the last is the result, and the only one that the check against measurements speaks of. The substrate only sets the lattice in the plane. Strain is positive under tension, against a lattice that in an alloy is interpolated linearly between calculated ones.", "barriers_from_the_first_layer_into_the_second_eV": {"r²SCAN": {"electrons": 0.437, "holes": -0.447}, "HSE06": {"electrons": 0.671, "holes": -0.721}, "dielectric-dependent hybrid": {"electrons": 0.533, "holes": -0.726}, "that hybrid with spin–orbit coupling": {"electrons": 0.55, "holes": -0.732}}, "calculated_alignment": "staggered (type II)", "layers": [{"material": "KNbO₃", "is_an_ordered_model_of_an_alloy": false, "strains_along_the_cell_vectors_in_the_plane_percent": [0.99, 0.99], "principal_strains_in_the_plane_percent": [0.99, 0.99], "strain_along_the_growth_percent": -0.37, "mean_bonds_A": {"Nb–O": 2.009}, "mean_B_O_B_angles_degrees": {"in the plane": 180.0, "across the plane": 180.0}, "electronic_permittivity_r2scan": 5.79, "share_of_exact_exchange": 0.173, "orbitals_of_the_edges_r2scan": {"valence": {"O 2p": 1.0}, "conduction": {"Nb 4d": 1.0}}, "gap_eV": {"r²SCAN": 1.885, "HSE06": 2.759, "dielectric-dependent hybrid": 2.859, "that hybrid with spin–orbit coupling": 2.821}, "structure_before_relaxing_A": {"symbols": ["O", "O", "O", "O", "O", "O", "O", "O", "O", "O", "O", "O", "Nb", "Nb", "Nb", "Nb", "K", "K", "K", "K"], "cell": [[5.708, 0.0, 0.0], [0.0, 5.708, 0.0], [0.0, 0.0, 7.944863]], "positions": [[1.2843, 1.5697, -0.19865], [4.1383, 1.2843, 0.19865], [1.5697, 4.4237, -0.19865], [4.4237, 4.1383, 0.19865], [0.285359, 0.0, 1.986216], [2.568641, 2.854, 1.986216], [1.2843, 1.5697, 4.171081], [4.1383, 1.2843, 3.773782], [1.5697, 4.4237, 4.171081], [4.4237, 4.1383, 3.773782], [-0.285359, 0.0, 5.958647], [3.139359, 2.854, 5.958647], [0.0, 0.0, 0.0], [2.854, 2.854, 0.0], [0.0, 0.0, 3.972431], [2.854, 2.854, 3.972431], [2.854, 0.0, 1.986216], [0.0, 2.854, 1.986216], [2.854, 0.0, 5.958647], [0.0, 2.854, 5.958647]]}, "structure_after_relaxing_A": {"symbols": ["O", "O", "O", "O", "O", "O", "O", "O", "O", "O", "O", "O", "Nb", "Nb", "Nb", "Nb", "K", "K", "K", "K"], "cell": [[5.708, 0.0, 0.0], [0.0, 5.708, 0.0], [0.0, 0.0, 7.962785]], "positions": [[1.42703, 1.426978, 7.962469], [4.28103, 1.427022, 0.000316], [1.42697, 4.280978, 7.962469], [4.28097, 4.281022, 0.000316], [0.000495, -8.2e-05, 1.990696], [2.853505, 2.853918, 1.990696], [1.42703, 1.426978, 3.981708], [4.28103, 1.427022, 3.981076], [1.42697, 4.280978, 3.981708], [4.28097, 4.281022, 3.981076], [5.707505, 8.2e-05, 5.972088], [2.854495, 2.854082, 5.972088], [-0.0, 0.0, 0.0], [2.854, 2.854, 0.0], [-0.0, -0.0, 3.981392], [2.854, 2.854, 3.981392], [2.854011, -2.2e-05, 1.990696], [-1.1e-05, 2.853978, 1.990696], [2.853989, 2.2e-05, 5.972088], [1.1e-05, 2.854022, 5.972088]]}}, {"material": "Sr₀.₅Pb₀.₅TiO₃", "is_an_ordered_model_of_an_alloy": true, "strains_along_the_cell_vectors_in_the_plane_percent": [2.96, 2.96], "principal_strains_in_the_plane_percent": [2.96, 2.96], "strain_along_the_growth_percent": -2.0, "mean_bonds_A": {"Ti–O": 1.99}, "mean_B_O_B_angles_degrees": {"in the plane": 173.0, "across the plane": 170.4}, "electronic_permittivity_r2scan": 6.58, "share_of_exact_exchange": 0.152, "orbitals_of_the_edges_r2scan": {"valence": {"O 2p": 0.755, "Pb 6s": 0.239}, "conduction": {"O 2p": 0.008, "Ti 3d": 0.991}}, "gap_eV": {"r²SCAN": 1.875, "HSE06": 2.708, "dielectric-dependent hybrid": 2.666, "that hybrid with spin–orbit coupling": 2.64}, "structure_before_relaxing_A": {"symbols": ["O", "O", "O", "O", "O", "O", "O", "O", "O", "O", "O", "O", "Ti", "Ti", "Ti", "Ti", "Sr", "Pb", "Sr", "Pb"], "cell": [[5.708, 0.0, 0.0], [0.0, 5.708, 0.0], [0.0, 0.0, 7.704059]], "positions": [[1.2843, 1.5697, -0.192611], [4.1383, 1.2843, 0.192611], [1.5697, 4.4237, -0.192611], [4.4237, 4.1383, 0.192611], [0.285385, 0.0, 1.926015], [2.568615, 2.854, 1.926015], [1.2843, 1.5697, 4.044641], [4.1383, 1.2843, 3.659418], [1.5697, 4.4237, 4.044641], [4.4237, 4.1383, 3.659418], [-0.285385, 0.0, 5.778044], [3.139385, 2.854, 5.778044], [0.0, 0.0, 0.0], [2.854, 2.854, 0.0], [0.0, 0.0, 3.85203], [2.854, 2.854, 3.85203], [2.854, 0.0, 1.926015], [0.0, 2.854, 1.926015], [2.854, 0.0, 5.778044], [0.0, 2.854, 5.778044]]}, "structure_after_relaxing_A": {"symbols": ["O", "O", "O", "O", "O", "O", "O", "O", "O", "O", "O", "O", "Ti", "Ti", "Ti", "Ti", "Sr", "Pb", "Sr", "Pb"], "cell": [[5.708, 0.0, 0.0], [0.0, 5.708, 0.0], [0.0, 0.0, 7.682994]], "positions": [[1.442704, 1.411118, 7.558645], [4.264418, 1.410204, 0.117413], [1.443582, 4.297796, 7.565581], [4.265296, 4.296882, 0.124349], [0.17446, 0.004396, 1.920749], [2.707445, 2.848801, 1.920749], [1.442704, 1.411118, 3.965846], [4.264418, 1.410204, 3.724084], [1.443582, 4.297796, 3.95891], [4.265296, 4.296882, 3.717148], [5.53354, -0.004396, 5.762246], [3.000555, 2.859199, 5.762246], [-0.0, -0.0, 0.0], [2.854, 2.854, 0.0], [-0.0, -0.0, 3.841497], [2.854, 2.854, 3.841497], [2.830342, 0.001434, 1.920749], [-0.071865, 2.855944, 1.920749], [2.877658, -0.001434, 5.762246], [0.071865, 2.852056, 5.762246]]}}], "superlattice": {"thicknesses_A": {"KNbO₃": 21.9, "Sr₀.₅Pb₀.₅TiO₃": 25.0}, "atoms_held": [1, 3, 6, 8, 11, 14, 17, 20, 23, 26, 29, 31, 34, 36, 39, 42, 45, 48, 51, 53, 56, 59, 63, 66, 70, 73, 76, 79, 82, 85, 89, 92, 95, 98, 102, 105, 108, 111, 115, 118], "structure_before_relaxing_A": {"symbols": ["O", "O", "O", "O", "O", "O", "O", "O", "O", "O", "O", "O", "O", "O", "O", "O", "O", "O", "O", "O", "O", "O", "O", "O", "O", "O", "O", "O", "O", "O", "O", "O", "O", "Nb", "Nb", "Nb", "Nb", "Nb", "Nb", "Nb", "Nb", "Nb", "Nb", "Nb", "K", "K", "K", "K", "K", "K", "K", "K", "K", "K", "K", "O", "O", "O", "O", "O", "O", "O", "O", "O", "O", "O", "O", "O", "O", "O", "O", "O", "O", "O", "O", "O", "O", "O", "O", "O", "O", "O", "O", "O", "O", "O", "O", "O", "O", "O", "O", "O", "O", "O", "Ti", "Ti", "Ti", "Ti", "Ti", "Ti", "Ti", "Ti", "Ti", "Ti", "Ti", "Ti", "Ti", "Sr", "Sr", "Sr", "Pb", "Pb", "Pb", "Sr", "Sr", "Sr", "Sr", "Pb", "Pb", "Pb"], "cell": [[5.708, 0.0, 0.0], [0.0, 5.708, 0.0], [0.0, 0.0, 46.867389]], "positions": [[1.42703, 1.426978, 46.867074], [1.42703, 1.426978, 7.962469], [1.42703, 1.426978, 15.925254], [4.28103, 1.427022, 7.963101], [4.28103, 1.427022, 15.925886], [1.42697, 4.280978, 46.867074], [1.42697, 4.280978, 7.962469], [1.42697, 4.280978, 15.925254], [4.28097, 4.281022, 7.963101], [4.28097, 4.281022, 15.925886], [0.000495, 5.707918, 1.990696], [0.000495, 5.707918, 9.953481], [0.000495, 5.707918, 17.916266], [2.853505, 2.853918, 1.990696], [2.853505, 2.853918, 9.953481], [2.853505, 2.853918, 17.916266], [1.42703, 1.426978, 3.981708], [1.42703, 1.426978, 11.944493], [1.42703, 1.426978, 19.907278], [4.28103, 1.427022, 3.981076], [4.28103, 1.427022, 11.943861], [4.28103, 1.427022, 19.906646], [1.42697, 4.280978, 3.981708], [1.42697, 4.280978, 11.944493], [1.42697, 4.280978, 19.907278], [4.28097, 4.281022, 3.981076], [4.28097, 4.281022, 11.943861], [4.28097, 4.281022, 19.906646], [5.707505, 8.2e-05, 5.972088], [5.707505, 8.2e-05, 13.934873], [2.854495, 2.854082, 5.972088], [2.854495, 2.854082, 13.934873], [2.854495, 2.854082, 21.897658], [0.0, 0.0, 0.0], [0.0, 0.0, 7.962785], [0.0, 0.0, 15.92557], [2.854, 2.854, 7.962785], [2.854, 2.854, 15.92557], [0.0, 0.0, 3.981392], [0.0, 0.0, 11.944177], [0.0, 0.0, 19.906962], [2.854, 2.854, 3.981392], [2.854, 2.854, 11.944177], [2.854, 2.854, 19.906962], [2.854011, 5.707978, 1.990696], [2.854011, 5.707978, 9.953481], [2.854011, 5.707978, 17.916266], [5.707989, 2.853978, 1.990696], [5.707989, 2.853978, 9.953481], [5.707989, 2.853978, 17.916266], [2.853989, 2.2e-05, 5.972088], [2.853989, 2.2e-05, 13.934873], [1.1e-05, 2.854022, 5.972088], [1.1e-05, 2.854022, 13.934873], [1.1e-05, 2.854022, 21.897658], [1.442704, 1.411118, 23.694058], [1.442704, 1.411118, 31.377052], [1.442704, 1.411118, 39.060046], [4.264418, 1.410204, 23.93582], [4.264418, 1.410204, 31.618814], [4.264418, 1.410204, 39.301808], [4.264418, 1.410204, 0.117413], [1.443582, 4.297796, 23.700994], [1.443582, 4.297796, 31.383988], [1.443582, 4.297796, 39.066982], [4.265296, 4.296882, 23.942756], [4.265296, 4.296882, 31.62575], [4.265296, 4.296882, 39.308744], [4.265296, 4.296882, 0.124349], [0.17446, 0.004396, 25.739156], [0.17446, 0.004396, 33.42215], [0.17446, 0.004396, 41.105144], [2.707445, 2.848801, 25.739156], [2.707445, 2.848801, 33.42215], [2.707445, 2.848801, 41.105144], [1.442704, 1.411118, 27.784253], [1.442704, 1.411118, 35.467247], [1.442704, 1.411118, 43.150241], [4.264418, 1.410204, 27.542491], [4.264418, 1.410204, 35.225485], [4.264418, 1.410204, 42.908479], [1.443582, 4.297796, 27.777317], [1.443582, 4.297796, 35.460311], [1.443582, 4.297796, 43.143305], [4.265296, 4.296882, 27.535555], [4.265296, 4.296882, 35.218549], [4.265296, 4.296882, 42.901543], [5.53354, 5.703604, 21.897659], [5.53354, 5.703604, 29.580653], [5.53354, 5.703604, 37.263647], [5.53354, 5.703604, 44.946641], [3.000555, 2.859199, 29.580653], [3.000555, 2.859199, 37.263647], [3.000555, 2.859199, 44.946641], [0.0, 0.0, 23.818407], [0.0, 0.0, 31.501401], [0.0, 0.0, 39.184395], [2.854, 2.854, 23.818407], [2.854, 2.854, 31.501401], [2.854, 2.854, 39.184395], [2.854, 2.854, -0.0], [0.0, 0.0, 27.659904], [0.0, 0.0, 35.342898], [0.0, 0.0, 43.025892], [2.854, 2.854, 27.659904], [2.854, 2.854, 35.342898], [2.854, 2.854, 43.025892], [2.830342, 0.001434, 25.739156], [2.830342, 0.001434, 33.42215], [2.830342, 0.001434, 41.105144], [5.636135, 2.855944, 25.739156], [5.636135, 2.855944, 33.42215], [5.636135, 2.855944, 41.105144], [2.877658, 5.706566, 21.897659], [2.877658, 5.706566, 29.580653], [2.877658, 5.706566, 37.263647], [2.877658, 5.706566, 44.946641], [0.071865, 2.852056, 29.580653], [0.071865, 2.852056, 37.263647], [0.071865, 2.852056, 44.946641]]}, "structure_after_relaxing_A": {"symbols": ["O", "O", "O", "O", "O", "O", "O", "O", "O", "O", "O", "O", "O", "O", "O", "O", "O", "O", "O", "O", "O", "O", "O", "O", "O", "O", "O", "O", "O", "O", "O", "O", "O", "Nb", "Nb", "Nb", "Nb", "Nb", "Nb", "Nb", "Nb", "Nb", "Nb", "Nb", "K", "K", "K", "K", "K", "K", "K", "K", "K", "K", "K", "O", "O", "O", "O", "O", "O", "O", "O", "O", "O", "O", "O", "O", "O", "O", "O", "O", "O", "O", "O", "O", "O", "O", "O", "O", "O", "O", "O", "O", "O", "O", "O", "O", "O", "O", "O", "O", "O", "O", "Ti", "Ti", "Ti", "Ti", "Ti", "Ti", "Ti", "Ti", "Ti", "Ti", "Ti", "Ti", "Ti", "Sr", "Sr", "Sr", "Pb", "Pb", "Pb", "Sr", "Sr", "Sr", "Sr", "Pb", "Pb", "Pb"], "cell": [[5.708, 0.0, 0.0], [0.0, 5.708, 0.0], [0.0, 0.0, 46.867389]], "positions": [[1.453942, 1.465158, 46.782816], [1.42703, 1.426978, 7.962469], [1.464039, 1.43704, 15.922751], [4.28103, 1.427022, 7.963101], [4.31996, 1.417883, 15.926766], [1.419855, 4.336586, 46.825307], [1.42697, 4.280978, 7.962469], [1.464655, 4.271172, 15.925294], [4.28097, 4.281022, 7.963101], [4.31969, 4.290568, 15.928093], [0.042194, 5.740518, 2.005672], [0.000495, 5.707918, 9.953481], [0.00912, 5.709656, 17.91346], [2.852964, 2.845873, 2.002921], [2.853505, 2.853918, 9.953481], [2.854289, 2.849163, 17.911408], [1.457344, 1.430401, 4.001225], [1.42703, 1.426978, 11.944493], [1.416436, 1.401505, 19.942056], [4.314983, 1.403553, 3.991997], [4.28103, 1.427022, 11.943861], [4.229489, 1.410106, 19.918147], [1.453526, 4.265461, 3.98963], [1.42697, 4.280978, 11.944493], [1.421708, 4.305936, 19.92954], [4.32123, 4.290588, 3.975991], [4.28097, 4.281022, 11.943861], [4.229816, 4.296992, 19.909078], [5.724775, -0.004254, 5.97708], [5.707505, 8.2e-05, 13.934873], [2.87512, 2.855992, 5.982615], [2.854495, 2.854082, 13.934873], [2.857501, 2.834433, 21.844927], [-0.0058, -0.159815, 0.081771], [0.0, 0.0, 7.962785], [-0.14625, 0.000568, 15.924393], [2.854, 2.854, 7.962785], [2.7069, 2.854125, 15.92411], [-0.152038, -0.00784, 4.020075], [0.0, 0.0, 11.944177], [0.132584, 0.008888, 19.911751], [2.694882, 2.843918, 3.953131], [2.854, 2.854, 11.944177], [2.987612, 2.868787, 19.910378], [2.814542, 5.669711, 2.005808], [2.854011, 5.707978, 9.953481], [2.848511, 5.712339, 17.898023], [5.666493, 2.800792, 1.991279], [5.707989, 2.853978, 9.953481], [5.705612, 2.856034, 17.914414], [2.815089, -0.003943, 5.992391], [2.853989, 2.2e-05, 13.934873], [-0.035982, 2.851089, 5.991375], [1.1e-05, 2.854022, 13.934873], [0.046544, 2.904621, 21.937301], [1.449104, 1.322915, 23.759075], [1.442704, 1.411118, 31.377052], [1.420072, 1.515076, 39.093454], [4.273273, 1.357547, 23.821491], [4.264418, 1.410204, 31.618814], [4.198802, 1.418355, 39.294857], [4.246988, 1.453712, -0.00718], [1.478028, 4.255962, 23.826684], [1.443582, 4.297796, 31.383988], [1.439565, 4.394264, 39.080627], [4.203052, 4.274839, 23.851242], [4.265296, 4.296882, 31.62575], [4.287302, 4.32612, 39.27604], [4.275336, 4.332358, 0.019551], [0.02922, -0.076926, 25.73067], [0.17446, 0.004396, 33.42215], [0.126497, 0.13256, 41.110555], [2.713832, 2.767499, 25.737214], [2.707445, 2.848801, 33.42215], [2.71359, 2.931593, 41.11171], [1.43123, 1.324853, 27.753023], [1.442704, 1.411118, 35.467247], [1.445336, 1.495734, 43.10239], [4.246238, 1.418249, 27.623723], [4.264418, 1.410204, 35.225485], [4.224394, 1.457271, 42.965309], [1.333338, 4.25447, 27.700766], [1.443582, 4.297796, 35.460311], [1.438358, 4.382719, 43.092371], [4.158813, 4.305168, 27.575446], [4.265296, 4.296882, 35.218549], [4.269252, 4.358292, 42.974231], [5.639317, 5.679217, 21.841164], [5.54885, 5.643832, 29.583966], [5.53354, 5.703604, 37.263647], [5.626562, 5.840469, 44.941261], [2.869109, 2.869253, 29.576109], [3.000555, 2.859199, 37.263647], [2.898528, 2.932285, 44.965308], [0.028832, 0.198863, 23.820841], [0.0, 0.0, 31.501401], [-0.010886, -0.178182, 39.172994], [2.895669, 3.013178, 23.828615], [2.854, 2.854, 31.501401], [2.89099, 2.716828, 39.201749], [2.876483, 2.677903, 0.047857], [0.110096, 0.081597, 27.67487], [0.0, 0.0, 35.342898], [0.005976, -0.20744, 43.014827], [3.049996, 2.875696, 27.647947], [2.854, 2.854, 35.342898], [2.886238, 2.719378, 43.051823], [2.92741, 0.112838, 25.724328], [2.830342, 0.001434, 33.42215], [2.843059, -0.144, 41.110678], [5.908498, 3.123652, 25.708283], [5.636135, 2.855944, 33.42215], [5.797155, 2.560602, 41.103198], [2.934569, 5.777478, 21.967554], [2.934801, 5.72606, 29.587098], [2.877658, 5.706566, 37.263647], [2.880024, 5.569721, 44.958343], [0.230118, 2.953313, 29.576898], [0.071865, 2.852056, 37.263647], [0.079082, 2.583166, 44.937152]]}}, "run_times": ["r²SCAN relaxation of a strained layer in the DFT code, 4 runs (20 atoms): 18 to 90 s each on 16 vCPUs (AMD EPYC, Intel Xeon).", "r²SCAN bands and permittivity of a strained layer in the DFT code, 2 runs (20 atoms): 55 to 73 s each on 16 vCPUs (AMD EPYC).", "r²SCAN, HSE06, dielectric-dependent hybrid and spin–orbit levels of a strained layer in the DFT code, 2 runs (20 atoms): 91 to 215 s each on 16 vCPUs (AMD EPYC, Intel Xeon).", "r²SCAN relaxation of the superlattice (120 atoms): 382 s on 16 vCPUs (AMD EPYC)."]}